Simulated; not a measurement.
{"reaction": "[FeCl₂(H₂O)₄]⁺ + e⁻ ⇌ [FeCl₂(H₂O)₄]", "what": "Reduction of Fe(III) with 2 × chloride, at a net charge of +1, to Fe(II), with no proton", "ligand": {"name": "chloride", "as_a_neutral_molecule": "HCl", "SMILES_without_its_movable_protons,_and_with_its_donors_numbered": "[Cl-:1]"}, "about": "An equilibrium in water at 25 °C and infinite dilution, of the sort that decides what wet etches, cleans and polishes dissolve and keep in solution. A complex here has one central atom, and is given in its lowest form found, with whatever number of bound waters that has. Ions and ligands are crossed to fill series, so many of these species would really precipitate, polymerise or react further, or form too slowly to be seen, and none of that is considered.", "series": ["Reduction of M(III) with 2 × chloride, at a net charge of +1, to M(II), with no proton", "Reduction of Fe(III) with 2 × L, at a net charge of +1, to Fe(II), with no proton", "Reduction of Fe(III) with n × chloride, at a net charge of +3 − n, to Fe(II), with no proton", "Reduction of Fe(III) with 2 × chloride, at a net charge of q, to Fe(II), with no proton"], "method": {"solvent": "There are two models of the water, both inside a continuum. The fuller one gives each solute 12 explicit outer waters, beyond any that are bound to its centre. The other has no outer waters. The continuum has no hydrogen bonds, and hydrates small or highly charged ions too weakly, so without outer waters a reaction that neutralises charge is often too favourable by many powers of ten.", "structures": "The learned potential OrbMol-v2, with a cheap continuum and corrections from DFT, searched the number of bound waters, the donors, the protons' places, the shape and the conformation. The lowest forms were then relaxed in B3LYP-D4 by PySCF, in C-PCM water with SMD's radii, with def2-SVP on H to F, def2-TZVP on heavier atoms (less the main groups' f functions), and diffuse functions on N, chalcogens and halogens. They were ranked by their free energy in ωB97M-V, the main method, less 8 kJ/mol for each bound water, which is our estimate of its gain from outer waters. The lowest was given outer waters, as were any close second and any likely form with one or two more bound waters, which may last only among outer ones. The lowest of those was then taken, by that method and the potential's vibrations, or by DFT's own where those were in doubt. It's used in every method. The model with no outer waters uses the form from which that cluster was begun, which needn't be its own lowest. Except under its clusters, a species is described below as it is with no outer waters.", "outer_waters": "The learned potential searched about 250 arrangements of the outer waters on that form, and B3LYP-D4 relaxed the whole of the likeliest cluster in which the solute keeps its protons and ligands. Its vibrations are from one-sided differences of DFT's forces, less the potential's estimate of their anharmonic error. A solute X has the chemical potential of X(H₂O)₁₂, less that of (H₂O)₁₂ at a twelfth of the liquid's concentration. One minimum so stands for the liquid's many arrangements. Bound waters may come off as it relaxes, which leaves more than 12 outer ones, and those further ones are subtracted at water's own chemical potential. The solute's conformation isn't searched again among the waters, so it may keep an inner hydrogen bond that they would really open. A free ligand, or an ion with only water's ligands, usually has the mean of two or three independent searches. Any CCSD(T) value with outer waters is ωB97M-V's, plus what CCSD(T) changes in the reaction without them, in which each proton is for this counted as H₃O⁺ less H₂O. There is none if a species has another form among the waters.", "free_energies": "All methods share the terms for nuclear motion: a rigid rotor with B3LYP-D4's unscaled harmonic vibrations, from differences of its forces, with Grimme's free-rotor entropy for modes under about 100 cm⁻¹. Small imaginary wavenumbers, which waters' nearly free turns often give, count as real. The terms include the spin's multiplicity and the symmetry number, which for a complex and its clusters is that of its donors on the nearest ideal polyhedron, halved if it's chiral and its ligand isn't. A linear complex has the whole molecule's, if that is larger. Other forms, conformers and orbital degeneracy aren't counted. Solutes are at 1 mol/L, and water is the pure liquid.", "stand_ins": "So it searched again, with a closed-shell element standing in for the centre, for the forms of [FeCl₂(H₂O)₄]⁺. DFT relaxed both results with the real element, and the second was taken if it was clearly lower or a new form.", "energies": "Final energies are single points by PySCF, in the def2-TZVPD basis with density fitting, in SMD's continuum of water at 25 °C, with SMD18's radii for Br and I and at least 2 Å for each metal. Elements past Kr have def2's scalar-relativistic core potentials, and there is no other relativity, no spin–orbit coupling and no counterpoise correction. The second continuum is C-PCM, with 1.2 times the van der Waals radii (1.32 Å for H, and at least 2.4 Å for metals) and no surface tensions. The values in a vacuum are on the same structures. There most ions with two or more negative charges don't bind their last electrons, which only the basis holds in. Open shells are unrestricted. Several fillings of the centre's open shell were tried where its levels lie close.", "water": "With outer waters, a water molecule's chemical potential is the step from (H₂O)₁₂ to (H₂O)₁₃, by the means of about 16 searches of each. Without them, it's that of one molecule in the continuum, at 55.34 mol/L.", "protons": "With outer waters, the proton's chemical potential is calculated, as the step from (H₂O)₁₂ to H⁺(H₂O)₁₂. Without them it isn't calculated: its hydration free energy is −1112.5 kJ/mol, which Tissandier and colleagues derived from measurements (as given by Kelly, Cramer and Truhlar, J. Phys. Chem. B 111, 408).", "electrons": "The electron is at the standard hydrogen electrode, with H₂ gas at 1 bar calculated in the same method.", "properties": "Charges, spins and Wiberg's bond orders are of ωB97M-V's orbitals in SMD, in intrinsic atomic orbitals that are built on the free atoms' Hartree–Fock orbitals. The frontier levels are that calculation's too, where the lowest empty one is often a diffuse state, and the dipole is about the centre of mass.", "tests": "Of 464 species that were searched again with twice the starts, 13 came out over 14 kJ/mol lower with outer waters, which is 2.5 powers of ten in a constant, and 13 as much higher. The largest fall was 25 kJ/mol. Of 925 searches of outer waters on ions that had several, 1 ended over 25 kJ/mol above their middle one, or the lower of two. Such a stray is left out, but wouldn't be noticed in a complex with a ligand, which nearly always has only one. In 189 reactions with no outer waters, ωB97M-V/def2-QZVPPD was 2.9 kJ/mol from the main method on average (4.2% of their free energies' mean size). In 189 reactions with no outer waters, ωB97M-V by Psi4 was 0.9 kJ/mol from the main method on average (1.3% of their free energies' mean size).", "runs": "The runs below include those on rival forms, whose warnings needn't apply to the forms that are used."}, "results": [{"model": "with 12 outer waters", "equation": "[FeCl₂(H₂O)₄]⁺ + e⁻ ⇌ [FeCl₂(H₂O)₄]", "known_error": "Against 76 potentials that were measured, or follow from measured constants, ωB97M-V's values with 12 outer waters were 0.20 V off on average (34% of their mean size), with a mean error of +0.12. The other methods' average misses were: PBE0-D3(BJ) 0.19, r²SCAN-D4 0.31, CCSD(T) 0.08 (on 12). Between like-charged cases that differ only in the ion or the ligand, the 104 changes were off by 35% of their measured mean size, and 96% of the 83 of 0.2 V or more had the right sign. Within one oxidation state, the 46 changes were off by 14% of their measured mean size, and 100% of the 35 of 0.2 V or more had the right sign. The check of ωB97M-V, whose marks were 0.3 V, 50% and 85%, was passed. For the 4 with this case's charges, the mean error was +0.19. For the 5 with this ion, the mean error was +0.23, with a standard deviation of 0.18. For the 6 with this ligand, the mean error was +0.02, with a standard deviation of 0.19.", "scatter": "Independent searches of one solute's outer waters scatter by about 6 kJ/mol, which here is a standard deviation of about 0.08 in the value.", "standard potential against the hydrogen electrode, in V": {"ωB97M-V": 1.14, "PBE0-D3(BJ)": 0.98, "r²SCAN-D4": 0.41}, "agreement": "The 3 methods agree in sign, and span 0.73, or 64% of ωB97M-V's value. They share the structures and the model of the water, whose errors aren't in that spread."}, {"model": "with no outer waters", "equation": "[FeCl₂(H₂O)₄]⁺ + e⁻ ⇌ [FeCl₂(H₂O)₄]", "known_error": "Against 76 potentials that were measured, or follow from measured constants, ωB97M-V's values with no outer waters were 0.47 V off on average (83% of their mean size), with a mean error of +0.43. The other methods' average misses were: PBE0-D3(BJ) 0.36, r²SCAN-D4 0.27, LC-ωPBE-D3(BJ) 0.44, CCSD(T) 0.29 (on 12). Between like-charged cases that differ only in the ion or the ligand, the 104 changes were off by 29% of their measured mean size, and 99% of the 83 of 0.2 V or more had the right sign. Within one oxidation state, the 46 changes were off by 18% of their measured mean size, and 100% of the 35 of 0.2 V or more had the right sign. The check of ωB97M-V, whose marks were 0.3 V, 50% and 85%, was missed. For the 4 with this case's charges, the mean error was +0.48. For the 5 with this ion, the mean error was +0.36, with a standard deviation of 0.45. For the 6 with this ligand, the mean error was +0.51, with a standard deviation of 0.38.", "standard potential against the hydrogen electrode, in V": {"ωB97M-V": 1.22, "PBE0-D3(BJ)": 0.83, "r²SCAN-D4": 0.3, "LC-ωPBE-D3(BJ)": 1.15}, "agreement": "The 4 methods agree in sign, and span 0.92, or 75% of ωB97M-V's value. They share the structures and the model of the water, whose errors aren't in that spread.", "in_another_continuum": {"ωB97M-V in C-PCM": 1.51}}], "free_energy's_parts_kJ_per_mol, with H₂ as the reductant": {"ωB97M-V energy in a vacuum": 766.1, "ωB97M-V SMD solvation": 255.9, "the protons' cited hydration": -1112.5, "B3LYP-D4 nuclear motion, with spin and symmetry": -26.8, "total with no outer waters": -117.4, "ωB97M-V change to the model with outer waters": 7.8, "total with 12 outer waters": -109.6}, "species": [{"species": "[FeCl₂(H₂O)₄]⁺", "spin": "sextet", "spins_tried": ["sextet"], "ωB97M-V_⟨S²⟩": 8.758, "coordination_number": 6, "shape": "octahedral", "opposite_each_other": ["Cl and H₂O", "Cl and H₂O", "H₂O and H₂O"], "bonds_to_the_centre": [{"donor": "Cl", "B3LYP-D4_lengths_Å": [2.259, 2.26], "ωB97M-V_bond_orders": [0.58, 0.58]}, {"donor": "H₂O", "B3LYP-D4_lengths_Å": [2.112, 2.113, 2.169, 2.171], "ωB97M-V_bond_orders": [0.22, 0.22, 0.17, 0.17]}], "ωB97M-V_charges_e": {"Fe": 1.79, "Cl, on average": -0.62, "H₂O, on average": 0.11}, "ωB97M-V_spin_on_the_centre": 4.26, "most_positive_proton": {"on": "O", "ωB97M-V_charge_e": 0.445, "B3LYP-D4_bond_length_Å": 0.973}, "ωB97M-V_levels_eV": {"highest filled": -10.473, "lowest empty": -1.916}, "ωB97M-V_dipole_D": 17.3, "ωB97M-V_SMD_solvation_energy_kJ_per_mol": -391.8, "B3LYP-D4_zero_point_energy_kJ_per_mol": 266.9, "symmetry_number": 2, "searched": {"relaxations by the learned potential": 396, "constitutions ranked by DFT": 21, "forms that DFT began to relax": 13}, "B3LYP-D4_harmonic_wavenumbers_cm⁻¹": "53 100 112 122 132 134 144 148 155 167 181 186 240 245 272 332 334 349 352 410 436 464 479 616 640 659 675 1578 1581 1588 1614 3722 3724 3734 3736 3797 3799 3809 3810", "B3LYP-D4_atoms_Å": "Fe 0.000 0.000 0.000; Cl -2.028 0.989 0.115; Cl 0.099 -0.632 -2.168; O 1.078 1.781 -0.360; O -0.757 -1.839 0.715; O 0.368 0.552 2.067; O 1.900 -0.987 0.345; H 0.773 -0.130 2.630; H -1.372 -1.788 1.466; H 1.439 2.178 0.452; H 2.515 -0.547 0.958; H 1.824 1.719 -0.981; H 2.420 -1.184 -0.452; H -0.058 -2.461 0.984; H -0.408 0.872 2.558", "its_clusters_with_outer_waters": [{"hydrogen_bonds_given_to_the_outer_waters": 7, "hydrogen_bonds_taken_from_them": 3, "ωB97M-V_charge_on_them_e": 0.49, "B3LYP-D4_bonds_to_the_centre_Å": {"Cl": [2.286, 2.316], "H₂O": [2.057, 2.109, 2.132, 2.161]}, "ωB97M-V_chemical_potential_less_that_with_no_outer_waters_kJ_per_mol": -24.0}], "the_first_cluster's_B3LYP-D4_atoms_Å": "Fe 0.000 0.000 0.000; Cl -2.012 0.919 -0.686; Cl 0.732 -0.771 -2.023; O 1.081 1.737 -0.220; O -0.919 -1.851 0.524; O -0.460 0.643 2.011; O 1.615 -0.928 0.989; H 0.207 0.393 2.696; H -1.895 -1.833 0.790; H 0.961 2.404 0.503; H 1.847 -0.574 1.882; H 2.071 1.607 -0.365; H 2.462 -1.098 0.494; H -0.445 -2.193 1.301; H -1.369 0.493 2.391; O 1.771 0.186 3.438; H 1.946 -0.284 4.266; H 2.190 1.081 3.514; O -3.517 2.747 1.655; H -2.922 3.476 1.962; H -3.098 2.413 0.840; O -2.970 0.435 2.915; H -3.124 0.441 3.872; H -3.268 1.322 2.572; O -3.418 -1.736 1.307; H -3.676 -2.505 1.837; H -3.373 -0.980 1.942; O -1.798 4.758 2.464; H -1.868 4.946 3.413; H -0.920 4.320 2.353; O 3.641 1.354 -0.649; H 4.129 1.712 0.125; H 3.781 0.383 -0.625; O 4.882 2.502 1.590; H 5.293 3.350 1.350; H 5.610 1.968 1.948; O 2.777 2.707 3.347; H 3.052 3.169 4.153; H 3.570 2.689 2.757; O 2.856 -3.617 -1.690; H 3.307 -4.439 -1.443; H 1.910 -3.756 -1.437; O 3.837 -1.453 -0.398; H 4.567 -1.763 0.159; H 3.523 -2.253 -0.902; O 0.192 -4.025 -1.043; H 0.070 -4.758 -0.420; H -0.225 -3.256 -0.603; O 0.453 3.258 1.949; H -0.017 2.413 2.124; H 1.266 3.200 2.505"}, {"species": "[FeCl₂(H₂O)₄]", "spin": "quintet", "spins_tried": ["quintet"], "ωB97M-V_⟨S²⟩": 6.006, "coordination_number": 6, "shape": "octahedral", "opposite_each_other": ["Cl and Cl", "H₂O and H₂O", "H₂O and H₂O"], "bonds_to_the_centre": [{"donor": "Cl", "B3LYP-D4_lengths_Å": [2.38, 2.442], "ωB97M-V_bond_orders": [0.31, 0.26]}, {"donor": "H₂O", "B3LYP-D4_lengths_Å": [2.23, 2.232, 2.237, 2.239], "ωB97M-V_bond_orders": [0.13, 0.13, 0.13, 0.13]}], "ωB97M-V_charges_e": {"Fe": 1.35, "Cl, on average": -0.8, "H₂O, on average": 0.06}, "ωB97M-V_spin_on_the_centre": 3.77, "most_positive_proton": {"on": "O", "ωB97M-V_charge_e": 0.427, "B3LYP-D4_bond_length_Å": 0.971}, "ωB97M-V_levels_eV": {"highest filled": -8.478, "lowest empty": 0.485}, "ωB97M-V_dipole_D": 6.14, "ωB97M-V_SMD_solvation_energy_kJ_per_mol": -135.9, "B3LYP-D4_zero_point_energy_kJ_per_mol": 258.3, "symmetry_number": 8, "searched": {"relaxations by the learned potential": 264, "constitutions ranked by DFT": 14, "forms that DFT began to relax": 8}, "other_forms": [{"form": "[FeCl₂(H₂O)₃]", "spin": "quintet", "shape": "trigonal bipyramidal", "donors": {"Cl": 2, "H₂O": 3}, "free_energy_above_it_with_no_outer_waters_kJ_per_mol": {"ωB97M-V": -8.6, "PBE0-D3(BJ)": -13.4, "r²SCAN-D4": -10.8, "LC-ωPBE-D3(BJ)": -14.9}}, {"form": "[FeCl₂(H₂O)₂]", "spin": "quintet", "shape": "tetrahedral", "donors": {"Cl": 2, "H₂O": 2}, "free_energy_above_it_with_no_outer_waters_kJ_per_mol": {"ωB97M-V": -4.5, "PBE0-D3(BJ)": -13.7, "r²SCAN-D4": -8.2, "LC-ωPBE-D3(BJ)": -16.2}}], "B3LYP-D4_harmonic_wavenumbers_cm⁻¹": "53 60 86 98 101 105 110 122 124 134 143 161 167 192 212 265 270 271 277 388 397 406 419 483 500 515 544 1572 1572 1575 1583 3745 3745 3746 3748 3822 3823 3823 3825", "B3LYP-D4_atoms_Å": "Fe 0.000 0.000 0.000; Cl 0.526 -1.360 1.881; Cl -0.566 1.388 -1.928; O -1.360 1.285 1.216; O -1.728 -1.304 -0.572; O 1.368 -1.154 -1.343; O 1.666 1.415 0.445; H -1.476 -2.227 -0.737; H 1.673 2.120 -0.224; H -1.754 1.958 0.637; H 1.309 -0.823 -2.254; H -2.115 0.817 1.608; H -2.109 -0.993 -1.410; H 2.550 1.016 0.399; H 1.150 -2.098 -1.404", "forms_compared_with_outer_waters": {"about": "Each is from its own search, and as DFT left it. Their free energies are by ωB97M-V and the learned potential's vibrations, and are unsure by about 10 kJ/mol. ", "forms": [{"form": "[FeCl₂(H₂O)₄]", "spin": "quintet", "shape": "octahedral", "donors": {"Cl": 2, "H₂O": 4}, "free_energy_kJ_per_mol": 0}, {"form": "[FeCl₂(H₂O)₃]", "spin": "quintet", "shape": "trigonal bipyramidal", "donors": {"Cl": 2, "H₂O": 3}, "free_energy_kJ_per_mol": 21}]}, "its_clusters_with_outer_waters": [{"hydrogen_bonds_given_to_the_outer_waters": 7, "hydrogen_bonds_taken_from_them": 9, "ωB97M-V_charge_on_them_e": 0.12, "B3LYP-D4_bonds_to_the_centre_Å": {"Cl": [2.561, 2.582], "H₂O": [2.131, 2.146, 2.182, 2.183]}, "ωB97M-V_chemical_potential_less_that_with_no_outer_waters_kJ_per_mol": -23.3}], "the_first_cluster's_B3LYP-D4_atoms_Å": "Fe 0.000 0.000 0.000; Cl 0.922 -1.603 1.772; Cl -0.909 1.705 -1.714; O -0.865 1.211 1.596; O -1.804 -1.134 -0.257; O 0.955 -1.244 -1.518; O 1.823 1.102 0.053; H -1.842 -1.965 0.281; H 1.685 2.069 -0.108; H -1.655 1.741 1.335; H 0.591 -1.133 -2.436; H -1.112 0.696 2.413; H -2.043 -1.394 -1.187; H 2.259 1.061 0.942; H 0.930 -2.194 -1.329; O -5.794 0.467 -1.343; H -5.246 0.313 -0.534; H -6.298 1.273 -1.157; O -2.935 2.661 0.547; H -2.482 2.639 -0.321; H -3.034 3.598 0.776; O -0.217 -0.675 -3.887; H -1.052 -1.148 -3.667; H -0.391 0.235 -3.580; O -3.570 -1.614 2.950; H -3.849 -0.980 2.252; H -3.061 -2.294 2.460; O 1.175 3.763 -0.164; H 0.982 3.764 0.799; H 0.330 3.537 -0.593; O 2.693 1.050 2.655; H 2.163 0.249 2.821; H 2.086 1.800 2.841; O -2.540 -1.689 -2.801; H -3.094 -2.457 -3.005; H -3.094 -0.880 -2.980; O -3.712 0.703 -3.113; H -2.981 1.151 -2.644; H -4.476 0.712 -2.486; O -4.074 0.101 0.767; H -3.818 1.041 0.862; H -3.283 -0.308 0.342; O -1.281 -0.320 3.760; H -2.126 -0.795 3.558; H -0.581 -0.914 3.426; O 0.820 3.140 2.549; H 0.148 2.468 2.273; H 0.410 3.646 3.267; O -1.770 -3.225 1.475; H -1.753 -4.148 1.178; H -0.848 -3.005 1.729"}], "run_times": ["a search by a learned potential (OrbMol-v2, with a cheap continuum), with single points by B3LYP-D4 in C-PCM water in PySCF, 3 runs (3 to 18 atoms): 18 to 175 s each on 8 vCPUs (AMD EPYC).", "relaxation of the likeliest forms by B3LYP-D4 in C-PCM water, in PySCF, 4 runs (12 to 18 atoms): 384 to 895 s each on 8 vCPUs (AMD EPYC, Intel Xeon).", "a search by a learned potential (OrbMol-v2, with a cheap continuum), with single points and forces by B3LYP-D4 in C-PCM water in PySCF, 2 runs (18 atoms): 232 to 238 s each on 8 vCPUs (AMD EPYC).", "a search by a learned potential (OrbMol-v2, with a cheap continuum and a closed-shell stand-in for the centre), with single points and forces by B3LYP-D4 in C-PCM water in PySCF (15 atoms): 168 s on 8 vCPUs (Intel Xeon).", "relaxation of the likeliest forms by B3LYP-D4 in C-PCM water, in PySCF (3 atoms): 17 s on 4 vCPUs (AMD EPYC).", "vibrations by B3LYP-D4 in C-PCM water, in PySCF, 3 runs (2 to 9 atoms): 5 to 233 s each on 4 vCPUs (AMD EPYC, Intel Xeon).", "def2-TZVPD single points in PySCF, in four functionals in SMD water, and in ωB97M-V also in C-PCM and a vacuum, 10 runs (2 to 15 atoms): 5 to 559 s each on 4 vCPUs (AMD EPYC).", "vibrations by B3LYP-D4 in C-PCM water, in PySCF, 3 runs (12 to 15 atoms): 205 to 419 s each on 16 vCPUs (AMD EPYC, Intel Xeon).", "a search of outer waters by a learned potential (OrbMol-v2, with a cheap continuum), 3 runs (48 to 51 atoms): 760 to 1,088 s each on 32 vCPUs (AMD EPYC).", "relaxation with outer waters by B3LYP-D4 in C-PCM water, in PySCF, 3 runs (48 to 51 atoms): 847 to 2,420 s each on 16 vCPUs (AMD EPYC).", "vibrations with outer waters by B3LYP-D4 in C-PCM water, in PySCF, 6 runs (51 atoms): 1,497 to 3,063 s each on 32 vCPUs (AMD EPYC).", "def2-TZVPD single points in PySCF, in three functionals in SMD water, 3 runs (48 to 51 atoms): 1,119 to 1,867 s each on 16 vCPUs (AMD EPYC).", "relaxation by B3LYP-D4 in C-PCM water, in PySCF (2 atoms): 17 s on 4 vCPUs (AMD EPYC)."]}